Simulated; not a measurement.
{"formula": "LaYGa", "space_group": "P4/nmm", "property": "a calculation that gave no result", "of": {"calculation": "magnetocrystalline anisotropy", "settings": {"functional": "r2SCAN", "self-consistent": false}}, "method": {"name": "magnetocrystalline anisotropy, for the crystal as relaxed in r²SCAN", "program": "dft"}, "notes": ["The remaining notes are on the crystal's structure and ground state.", "r²SCAN can give a metal moments that are too large, or that the real one lacks, and can choose the wrong order."], "caution": "The crystal's structure or ground state is in some doubt; see the notes after the results.", "structure": {"origin_choice": 2, "cell": {"a": 4.733, "c": 7.934}, "sites": [["La", "2c", 0.25, 0.25, 0.3628], ["Y", "2a", 0.75, 0.25, 0], ["Ga", "2c", 0.25, 0.25, 0.7568]], "relaxed_in": "r²SCAN", "starting_structure": "a calculated one from the Alexandria database"}, "ground_state": {"method": "r²SCAN", "program": "dft", "energy_above_hull_meV_per_atom": 50, "magnetic_order": "ferromagnetic"}, "notes_on_the_results": {"notes": ["The anisotropy is not settled, since the spins' response to spin–orbit coupling could not be solved.", "The remaining notes are on the crystal's structure and ground state.", "Another structure of this formula, one built by analogy with a form of CaYGa, in space group Pnma, lies 48 meV per atom below the crystal."]}, "run_times": {"this_calculation": ["r²SCAN single point with force-theorem magnetic anisotropy, stopped by an error (6 atoms, 216 k-points, spin-polarised): 26 s on 16 vCPUs (Intel Xeon)."]}}